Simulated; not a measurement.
{"title": "Diffusion of Si through Al, by vacancies", "series": ["Guests in Al, on the host's site", "Si in elemental metals, on the host's site"], "method": "Plane-wave PAW DFT in our DFT code, in a neutral periodic cell of the ideal crystal, of fixed size, at 0 K, with no zero-point energy or spin–orbit coupling. The learned potential PET-MAD-S 1.6 proposed starting structures, and gives none of the values. r²SCAN relaxed them with quicker settings: a 2×2×2 k-mesh, a smearing of 0.2 eV, coarser grids, larger cores for a host's late metals, and plane waves that fade out around 390 eV. r²SCAN's energies are single points at those structures, on a 9×9×9 mesh (interpolated from a coarser one) with that cutoff at 390 eV and a search for lower electronic and magnetic states, and are extrapolated from a smearing of 0.1 eV to none. PBEsol, RPBE and optB86b-vdW gave single points on the coarse mesh, with spin only where r²SCAN has moments and with those structures stretched to each one's own lattice, and take r²SCAN's correction for the mesh.", "search": "The potential found 3 forms and tried 20 paths between them. r²SCAN then made 4 relaxations, screened the saddles that could matter by single points, and made 4 climbing-image elastic bands, from bent starts. No saddle's vibrations were calculated. The search allows one vacancy, within 5.1 Å of the guest, and at most one host atom on a wrong site, so it leaves out clusters of vacancies. This is diffusion through the perfect lattice, while in a real film grain boundaries are often much faster.", "definitions": "The migration barrier is the highest saddle of the lowest path found on which the guest can travel without end, over the defect's lowest form. The pair has to travel as a whole, so the vacancy must also get round the guest, or leave it and come back. A binding energy is positive where the two attract. The activation energies are the highest saddle over the lone guest on its site, with and without the cost of making the vacancy, and hold at low temperature while few guests are paired. But where a vacancy costs less than the binding energy, most guests on these sites are paired in equilibrium, so the one with equilibrium vacancies counts from the pair, and equals the migration barrier. Clusters aren't allowed for. A guest that prefers another sort of site has to pay that difference too. A removed host atom joins the host. A relaxation volume is by how much the defect would swell a free crystal, and directions are on the conventional cell's three axes.", "known_errors": "Against measurements, the main method's activation energies were 7% off on average (0.23 eV, and at worst 32% too low, for Pt in Pt) for self-diffusion in 9 metals, and 6% off on average (0.22 eV, and at worst 17% too high, for Al in Zr) for 14 solutes in Ni, W, Ti and Zr. Differences between guests in one host were off by 0.28 eV, which is 74% of their mean size, and 10 of the 11 over 0.3 eV had the right sign. That misses our mark for the differences. The barrier wasn't checked apart from the other terms. In tests, a final mesh 1.6 times as dense moved 9 barriers by 0.01 eV on average (0.4% of their size, and 0.03 eV at most), and 21 vacancies' formation energies by 0.03 eV on average (1.4% of their size, and 0.13 eV at most). Cells of twice the size moved 14 barriers by 0.09 eV on average (3.0% of their size, and 0.39 eV at most), and 12 vacancies' formation energies by 0.07 eV on average (2.3% of their size, and 0.29 eV at most). VASP in our DFT code's place moved 7 barriers by 0.01 eV on average (0.3% of their size, and 0.02 eV at most), and 4 vacancies' formation energies by 0.01 eV on average (0.3% of their size, and 0.02 eV at most). The search can miss a lower path or form. Of 53 routes that a test searched again, twice as hard and with other potentials, 4 ended with a saddle or a resting form over 0.1 eV lower, and 2 with one that much higher, by up to 23% of the barrier. Binding energies are less sure in proportion. The denser mesh moved 7 of them by 0.03 eV on average (9% of their size, and 0.06 eV at most), and the larger cells moved 10 by 0.04 eV (10%, and 0.14 eV at most).", "host": {"name": "Al", "structure": "face-centred cubic", "space_group": "Fm-3m (225)", "r²SCAN lattice constants, Å": [3.995, 3.995, 3.995], "r²SCAN bulk modulus, GPa": 91, "supercell": "108 sites, at least 11.98 Å from their images"}, "values": {"migration barrier, eV": {"r²SCAN": 0.7, "PBEsol": 0.59, "RPBE": 0.55, "optB86b-vdW": 0.51}, "vacancy's formation energy, eV": {"r²SCAN": 0.73, "PBEsol": 0.69, "RPBE": 0.55, "optB86b-vdW": 0.52}, "activation energy with equilibrium vacancies, eV": {"r²SCAN": 1.35, "PBEsol": 1.22, "RPBE": 1.03, "optB86b-vdW": 0.96}, "binding energy of the lowest pair, eV": {"r²SCAN": 0.08, "PBEsol": 0.06, "RPBE": 0.06, "optB86b-vdW": 0.07}, "activation energy at a fixed concentration of vacancies, eV": {"r²SCAN": 0.62, "PBEsol": 0.53, "RPBE": 0.49, "optB86b-vdW": 0.44}, "r²SCAN binding energy of a pair 4.89 Å apart, eV": 0.0, "the path's highest hop that moves the guest": {"in which": "the guest moves 2.8 Å", "its top over the lowest pair, eV": {"r²SCAN": 0.63, "PBEsol": 0.59, "RPBE": 0.55, "optB86b-vdW": 0.5}}, "directions": "That barrier is for travel in all three dimensions.", "agreement": "r²SCAN, PBEsol, RPBE and optB86b-vdW put the migration barrier from 0.51 to 0.70 eV, a spread of 27% of r²SCAN's value."}, "rates": {"about": "Each is log₁₀ of a rate in s⁻¹, as ν exp(−E/kT) with that functional's energy. ν is 4.2 THz, the frequency in a sine-shaped well of the limiting hop's r²SCAN height, length and mass. That leaves out the entropy and the number of equivalent hops, which can add two or more decades, and an error of 0.1 eV is 0.75 decades at 400 °C.", "one pair's passages over the highest saddle": {"100 °C": {"r²SCAN": 3.1, "PBEsol": 4.7, "RPBE": 5.2, "optB86b-vdW": 5.7}, "400 °C": {"r²SCAN": 7.4, "PBEsol": 8.2, "RPBE": 8.5, "optB86b-vdW": 8.8}, "800 °C": {"r²SCAN": 9.3, "PBEsol": 9.9, "RPBE": 10.1, "optB86b-vdW": 10.2}}, "one guest atom's, with equilibrium vacancies": {"100 °C": {"r²SCAN": -5.6, "PBEsol": -3.9, "RPBE": -1.3, "optB86b-vdW": -0.4}, "400 °C": {"r²SCAN": 2.5, "PBEsol": 3.5, "RPBE": 4.9, "optB86b-vdW": 5.4}, "800 °C": {"r²SCAN": 6.3, "PBEsol": 6.9, "RPBE": 7.8, "optB86b-vdW": 8.1}}}, "the lowest form, in r²SCAN": {"form": "The guest is on a site of Al, 0.01 Å from its centre. Empty site: Al (2.8 Å from the guest).", "guest's nearest atoms' distances, Å": {"Al": [2.77, 2.77, 2.77, 2.77, 2.81, 2.81, 2.82, 2.82, 2.82, 2.82, 2.82]}, "guest's moment, μB": 0.0, "relaxation volume, Å³": -6.7, "atoms around the guest (x y z from it, Å)": "Al 0.01 -1.94 1.97; Al 0.01 1.94 1.97; Al 1.97 1.94 0.01; Al 1.97 -1.94 0.01; Al -1.99 0.00 -1.99; Al -2.00 0.00 1.98; Al 1.98 0.00 -2.00; Al -2.00 1.99 -0.01; Al -0.01 -1.99 -2.00; Al -2.00 -1.99 -0.01; Al -0.01 1.99 -2.00"}, "the highest saddle, in r²SCAN": {"on a hop in which": "an atom of Al moves 2.71 Å", "that atom's nearest atoms' distances, Å": {"Si": [2.52], "Al": [2.59, 2.59, 2.65, 3.0, 3.0, 3.15, 3.15]}, "guest's nearest atoms' distances, Å": {"Al": [2.52, 2.69, 2.69, 2.73, 2.76, 2.76, 2.79, 2.79, 2.86, 2.86, 2.98]}, "guest's moment, μB": 0.0, "relaxation volume, Å³": -3.0, "atoms around the guest (x y z from it, Å)": "Al 1.00 1.00 2.09; Al -1.96 0.06 -1.85; Al 0.06 -1.96 -1.85; Al -1.93 -1.93 0.18; Al 2.05 0.05 -1.85; Al 0.05 2.05 -1.85; Al -1.89 2.04 0.18; Al 2.04 -1.89 0.18; Al -1.87 0.09 2.17; Al 0.09 -1.87 2.17; Al 2.11 2.11 0.03"}, "path": {"about": "Energies here are r²SCAN's with the quicker settings, over form A, which is the lowest with the final ones. These hops can be repeated without end, and each round advances the guest by 1.41 Å along [0 1 1] on average.", "forms": {"A": {"energy, eV": 0.0, "form": "The guest is on a site of Al, 0.01 Å from its centre. Empty site: Al (2.8 Å from the guest)."}}, "hops": [{"from": "A", "to": "A", "in which": "an atom of Al moves 2.71 Å", "top, eV": 0.72}, {"from": "A", "to": "A", "in which": "the guest moves 2.8 Å", "top, eV": 0.64}]}, "run_times": ["r²SCAN relaxation of the perfect supercell, in our DFT code (108 atoms): 19 s on 16 vCPUs (AMD EPYC).", "r²SCAN single points at the full cutoff, on the fine mesh with a search for lower electronic states, and on the coarse mesh, in our DFT code, 8 runs (107 to 108 atoms): 16 to 21 s each on one H100.", "single points in PBEsol, RPBE, optB86b-vdW, in our DFT code, 4 runs (107 to 108 atoms): 7 to 21 s each on one H100.", "relaxations of a reference crystal or molecule in each functional, in our DFT code, 4 runs (1 to 8 atoms): 5 to 22 s each on 8 vCPUs (AMD EPYC, Intel Xeon).", "a search for forms and paths with the learned potential PET-MAD-S 1.6, which only proposes structures (107 atoms): 283 s on 8 vCPUs (AMD EPYC).", "a stretch of the search for the lowest path, which is many r²SCAN relaxations and elastic bands, in our DFT code (107 atoms): 34 s on one H100.", "a search for single sites' forms with the learned potential PET-MAD-S 1.6, which only proposes structures, 2 runs (107 to 108 atoms): 60 to 176 s each on 4 vCPUs (AMD EPYC).", "r²SCAN relaxations of one site, in our DFT code, 2 runs (107 to 108 atoms): 16 to 19 s each on 8 vCPUs (AMD EPYC, AMD EPYC 9755)."]}